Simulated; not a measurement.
{"formula": "Ba4Co3NbO12", "space_group": "P1", "property": "a calculation that gave no result", "of": {"calculation": "a slab", "settings": {"faces": 3, "most_electrons": 3000, "hybrid_electrons": 1650, "states": true, "thickness": 12, "hybrid": true}, "face": "(0 1 1)", "cut": "1 of 2"}, "method": {"name": "a slab, for the crystal as relaxed in r²SCAN+U (U = 2.3 eV on Co)", "program": "dft"}, "notes": ["The remaining notes are on the crystal's structure and ground state.", "In our tests on oxides, the gap in r²SCAN with a U missed measured ones by 0.5 eV on average, and was about as often too wide as too narrow.", "r²SCAN+U can choose the wrong magnetic order, or give one to a crystal that really has none.", "With a U, an order of the d orbitals can distort a crystal far more than it really does."], "caution": "Some of these results are doubtful; see the notes after them.", "structure": {"cell": {"a": 5.66, "b": 5.664, "c": 9.822, "alpha": 73.47, "beta": 89.92, "gamma": 60.08}, "sites": [["Ba", "1a", 0, 0, 0], ["Ba", "1a", 0.1548, 0.6912, 0.4669], ["Ba", "1a", 0.5828, 0.8343, 0.7511], ["Ba", "1a", 0.7429, 0.517, 0.2251], ["Co", "1a", 0.2805, 0.4366, 0.847], ["Co", "1a", 0.3731, 0.2558, 0.1128], ["Co", "1a", 0.461, 0.0816, 0.377], ["Nb", "1a", 0.8696, 0.261, 0.6086], ["O", "1a", 0.0349, 0.4954, 0.9772], ["O", "1a", 0.0762, 0.8477, 0.734], ["O", "1a", 0.0808, 0.3484, 0.7368], ["O", "1a", 0.1596, 0.1786, 0.4912], ["O", "1a", 0.2703, 0.0256, 0.2412], ["O", "1a", 0.2714, 0.4618, 0.2393], ["O", "1a", 0.4698, 0.4933, 0.9791], ["O", "1a", 0.472, 0.0557, 0.9826], ["O", "1a", 0.5708, 0.3488, 0.7377], ["O", "1a", 0.6618, 0.1775, 0.4924], ["O", "1a", 0.6634, 0.673, 0.4939], ["O", "1a", 0.7105, 0.0233, 0.2427]], "relaxed_in": "r²SCAN+U (U = 2.3 eV on Co)", "starting_structure": "a guess, made by putting other elements into another crystal's structure, and relaxing or resizing it with learned potentials"}, "ground_state": {"method": "r²SCAN+U", "program": "dft", "energy_above_hull_meV_per_atom": 0, "magnetic_order": "antiferromagnetic"}, "notes_on_the_results": {"notes": ["Those differ slightly, which adds to the error of any difference between the runs, and can by itself fail a check.", "The slab of (0 1 1) gave no values. A run needed more time or memory than it was given.", "The remaining notes are on the crystal's structure and ground state.", "The crystal's structure is within 0.1 Å of space group R3m.", "The crystal's relaxation began in space group R-3m with 20 atoms in the primitive cell, and didn't keep that symmetry."]}, "run_times": {"this_calculation": ["The learned potential PET-OMat, first guess at the structure, which DFT may not use (40 atoms): 16 s on 4 vCPUs (AMD EPYC).", "The learned potential PET-OMat, screening and relaxations of candidate slabs, 8 runs: from 12 s (at most 96 atoms) to 7.2 min (at most 200 atoms, 10 faces) on 16 vCPUs, summing to 21 min.", "r²SCAN+U single point, 8 runs (spin-polarised, cell with vacuum): from 28 min (200 atoms, 6 k-points) to 1.7 h (200 atoms, 30 k-points) on 32 vCPUs, summing to 8.2 h.", "r²SCAN+U single point, 18 runs (spin-polarised): from 46 s (40 atoms, 30 k-points) to 43 min (200 atoms, 6 k-points, cell with vacuum) on 16 vCPUs (AMD EPYC), summing to 3.4 h.", "r²SCAN+U relaxation in a fixed cell, 6 runs (spin-polarised): from 2.6 min (40 atoms, 30 k-points, 8 steps) to 17 min (120 atoms, 4 k-points, cell with vacuum, 8 steps) on 16 vCPUs (AMD EPYC), summing to 57 min.", "r²SCAN+U relaxation in a fixed cell, 4 runs (200 atoms, spin-polarised, cell with vacuum): from 35 min (6 k-points, 12 steps) to 1.7 h (16 k-points, 10 steps) on 32 vCPUs, summing to 5.3 h.", "r²SCAN+U single point with band energies, 2 runs (200 atoms, 30 k-points, bands at 14 k-points, spin-polarised, cell with vacuum): 40 to 41 min each on 32 vCPUs (AMD EPYC).", "r²SCAN+U single point with band energies (40 atoms, 16 k-points, bands at 1 k-point, spin-polarised): 29 s on 16 vCPUs (AMD EPYC).", "r²SCAN+U single point, with its SCF unconverged, 5 runs (spin-polarised, cell with vacuum): from 73 min (120 atoms, 12 k-points) to 3.2 h (200 atoms, 6 k-points) on 32 vCPUs, summing to 10 h.", "r²SCAN+U single point, out of memory, 4 runs (spin-polarised, cell with vacuum): from 7 s (120 atoms, 12 k-points) to 14 min (120 atoms, 60 k-points) on 32 vCPUs, summing to 15 min.", "r²SCAN+U single point (120 atoms, 12 k-points, spin-polarised, cell with vacuum): 83 min on 32 vCPUs (Intel Xeon).", "HSE06 single point with band energies (40 atoms, 16 k-points, bands at 2 k-points, spin-polarised): 36 min on 32 vCPUs (AMD EPYC).", "PBEsol+U single point, 2 runs (40 atoms, 6 k-points, spin-polarised): 27 to 47 s each on 4 vCPUs (AMD EPYC).", "PBEsol+U search for the lowest filling of the orbitals (40 atoms, 6 k-points, spin-polarised, light settings): 14 min on 4 vCPUs (AMD EPYC).", "HSE06 single point with band energies (40 atoms, 16 k-points, bands at 2 k-points, spin-polarised): 3.3 min on 32 vCPUs (AMD EPYC).", "Together these used 950 vCPU-hours."]}}